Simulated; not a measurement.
{"material": "amorphous P₀.₆Ho₀.₄O₂.₁ on GaN", "family": "amorphous insulators on GaN and silicon carbide", "design": {"channel": "GaN", "host": "P", "guest": "Ho", "share": 0.4, "nitrogen": 0}, "what": "one cell of amorphous P₀.₆Ho₀.₄O₂.₁", "formula": "Ho14O71P20", "method": "Quenched from the melt with the learned potential PET-MAD, which also gave the vibrations, and relaxed with its cell in r²SCAN (our DFT code). The gap with vibrations is from one snapshot, so its difference from the gap at rest is noisy. A gap is at Γ. It passes over one filled level for every 20 anions, and up to as many empty ones that are spread over fewer than ten atoms. The optical permittivity is from r²SCAN in VASP.", "check_against_measurements": {"summary": "Barriers for holes were compared with 18 photoemission values from three groups, mostly of simple oxides on GaN. A change of insulator within one group's values was 0.63 eV off, against 1.03 eV for predicting no change, but among the metal oxides alone it was hardly better than predicting no change. Barriers for electrons failed the same check (1.6 eV off, no better than no change), and oxynitrides, the interface's own dipole and the other properties are unchecked.", "properties": {"barrier for holes": {"bar": "missed, with an error in a change of 0.63 eV, where 0.5 was allowed and predicting no change gives 1.03", "least_change_taken_as_resolved": "0.65 eV"}}, "failed": {"barrier for electrons": "an error in a change of 1.63 eV, against a bar of 0.50 and 1.60 for predicting no change"}}, "known_limit": "Against 12 measured cases on GaN and SiC, ten of this method's conduction edges were within about 0.8 eV, as often high as low. MgO's was about 3 eV too low, and that of an oxide of Al and Ti 1.5 eV too high. So a change in the barrier for electrons between insulators was no better than predicting none. Where our DFT code holds a lanthanide's 4f shell in the core, it uses pslibrary's PAW files with an added f projector. That projector was set by agreement with VASP, so a repeat in VASP isn't wholly independent.", "caveats": ["The learned potential treated Ho as Y. DFT has Ho with its 4f shell in the core, so the edges leave out any 4f levels.", "By our own rule, a cell is partly crystallised if its cations' strongest Bragg peak is over half a perfect crystal's. Glassy ones have 0.15 to 0.4 of it, and some lie between.", "The hybrid's gaps of these glasses can miss those of real films by about 2 eV either way. Silica's is 9.9 eV against a measured 8.9 (Afanas'ev and Stesmans, 2000), and MgO's barriers on GaN are 2.3 eV for holes and 0.1 for electrons, against a measured 1.2 and 2.8 (Supardan and colleagues, 2019)."], "quench_ps": 14.4, "partly_crystallised": false, "density_g_cm3": 4.051, "optical_permittivity_zz": 2.388, "gap_ev": {"r2scan": 6.022, "hse06": 7.148, "dielectric_dependent_pbe0": 9.615, "dielectric_dependent_pbe0_with_vibrations": 9.147}, "cations": {"Ho": {"anions_around": 6.714, "median_bond_angstrom": 2.282}, "P": {"anions_around": 4.0, "median_bond_angstrom": 1.536}}, "largest_force_left_ev_angstrom": 0.027, "structure_from_learned_potential": {"lattice_angstrom": [[11.944, 0.0, 0.0], [0.0, 11.944, 0.0], [0.0, 0.0, 11.944]], "sites_fractional": [["O", 0.4952, 0.8406, 0.0342], ["O", 0.0998, 0.1721, 0.3949], ["O", 0.4069, 0.0778, 0.3182], ["O", 0.3933, 0.8909, 0.8502], ["O", 0.3039, 0.5853, 0.7784], ["O", 0.8894, 0.5243, 0.2125], ["Ho", 0.8825, 0.0387, 0.6325], ["P", 0.6701, 0.5995, 0.5146], ["P", 0.5902, 0.0512, 0.5906], ["Ho", 0.2493, 0.7784, 0.8372], ["Ho", 0.818, 0.4579, 0.3691], ["Ho", 0.4289, 0.7092, 0.379], ["P", 0.8761, 0.7943, 0.6995], ["O", 0.1757, 0.2952, 0.5805], ["O", 0.2869, 0.3559, 0.2897], ["O", 0.5489, 0.3341, 0.9466], ["P", 0.9714, 0.1647, 0.3797], ["O", 0.8466, 0.4037, 0.6344], ["O", 0.0932, 0.532, 0.6328], ["P", 0.2056, 0.1088, 0.8383], ["O", 0.5533, 0.941, 0.6378], ["O", 0.0977, 0.5049, 0.2187], ["O", 0.7133, 0.0767, 0.5958], ["Ho", 0.5375, 0.338, 0.5681], ["O", 0.2051, 0.1212, 0.7038], ["O", 0.4868, 0.5104, 0.8562], ["O", 0.3437, 0.9365, 0.1354], ["O", 0.9954, 0.4504, 0.0449], ["O", 0.5267, 0.1502, 0.6416], ["O", 0.5997, 0.2564, 0.4152], ["P", 0.5863, 0.4169, 0.858], ["P", 0.4988, 0.9102, 0.9177], ["O", 0.1691, 0.881, 0.4699], ["P", 0.4307, 0.5772, 0.7561], ["O", 0.7923, 0.7546, 0.7905], ["O", 0.5736, 0.3482, 0.7485], ["O", 0.0766, 0.2448, 0.1582], ["O", 0.3526, 0.2764, 0.6779], ["Ho", 0.4928, 0.052, 0.145], ["O", 0.6651, 0.1267, 0.8679], ["O", 0.0168, 0.6537, 0.0965], ["O", 0.7854, 0.2512, 0.7619], ["O", 0.7003, 0.3627, 0.2654], ["P", 0.0815, 0.5597, 0.5093], ["O", 0.5604, 0.9441, 0.2793], ["O", 0.9314, 0.2867, 0.3732], ["O", 0.0079, 0.0761, 0.0585], ["Ho", 0.1141, 0.3697, 0.3367], ["O", 0.4791, 0.6929, 0.7508], ["O", 0.152, 0.0501, 0.214], ["Ho", 0.9897, 0.9483, 0.9204], ["O", 0.9174, 0.0849, 0.4594], ["O", 0.6958, 0.4784, 0.8632], ["P", 0.3758, 0.8175, 0.1011], ["O", 0.2997, 0.1319, 0.5235], ["O", 0.4448, 0.5065, 0.6495], ["O", 0.5011, 0.0332, 0.9602], ["O", 0.4069, 0.7477, 0.2017], ["O", 0.9056, 0.81, 0.0083], ["O", 0.0889, 0.6911, 0.4906], ["Ho", 0.9987, 0.2865, 0.9792], ["O", 0.8289, 0.2225, 0.9671], ["O", 0.3945, 0.539, 0.3279], ["O", 0.6996, 0.6138, 0.6402], ["O", 0.8648, 0.0684, 0.8297], ["O", 0.5858, 0.1942, 0.2092], ["P", 0.6009, 0.2897, 0.2923], ["P", 0.3873, 0.4139, 0.3404], ["P", 0.9972, 0.5289, 0.145], ["P", 0.1895, 0.7729, 0.5347], ["O", 0.8022, 0.8594, 0.6138], ["O", 0.6047, 0.8761, 0.8608], ["Ho", 0.4951, 0.1878, 0.8314], ["P", 0.4846, 0.988, 0.3716], ["O", 0.9857, 0.5081, 0.4444], ["Ho", 0.6299, 0.7875, 0.6995], ["O", 0.2955, 0.7103, 0.5008], ["Ho", 0.2329, 0.0305, 0.3831], ["O", 0.9528, 0.3692, 0.8073], ["O", 0.1679, 0.987, 0.8582], ["O", 0.9341, 0.6897, 0.6595], ["Ho", 0.8452, 0.555, 0.7615], ["O", 0.4077, 0.9002, 0.4219], ["O", 0.3002, 0.7604, 0.018], ["P", 0.8947, 0.3115, 0.7075], ["O", 0.4911, 0.3659, 0.2743], ["O", 0.5604, 0.0462, 0.4605], ["O", 0.1876, 0.5039, 0.4555], ["O", 0.1177, 0.1892, 0.8816], ["O", 0.9577, 0.8882, 0.741], ["O", 0.9354, 0.6198, 0.907], ["P", 0.2601, 0.207, 0.6168], ["O", 0.7672, 0.6222, 0.4357], ["O", 0.1859, 0.7877, 0.6604], ["O", 0.5726, 0.6827, 0.4947], ["P", 0.9806, 0.7105, 0.9809], ["P", 0.0552, 0.1179, 0.1696], ["Ho", 0.2647, 0.454, 0.6189], ["O", 0.0842, 0.7692, 0.9262], ["O", 0.9549, 0.2153, 0.6524], ["O", 0.6403, 0.4747, 0.4915], ["O", 0.9536, 0.108, 0.2584], ["O", 0.3919, 0.3831, 0.4667], ["O", 0.3214, 0.1384, 0.8778], ["P", 0.7839, 0.1649, 0.8641]]}, "structure_after_r2scan": {"lattice_angstrom": [[12.332, -0.103, 0.016], [-0.103, 11.553, -0.108], [0.016, -0.108, 11.695]], "sites_fractional": [["O", 0.4718, 0.8505, 0.0525], ["O", 0.1052, 0.1568, 0.381], ["O", 0.4283, 0.0854, 0.3274], ["O", 0.3922, 0.8824, 0.852], ["O", 0.3103, 0.6048, 0.7833], ["O", 0.8938, 0.5286, 0.2318], ["Ho", 0.882, 0.036, 0.6226], ["P", 0.6687, 0.5994, 0.5211], ["P", 0.5995, 0.0517, 0.5973], ["Ho", 0.2375, 0.7891, 0.8385], ["Ho", 0.8284, 0.4531, 0.3885], ["Ho", 0.4319, 0.7067, 0.3846], ["P", 0.8768, 0.791, 0.6931], ["O", 0.1802, 0.2953, 0.5592], ["O", 0.2929, 0.3461, 0.2809], ["O", 0.541, 0.3339, 0.9536], ["P", 0.9805, 0.1534, 0.3703], ["O", 0.8435, 0.4073, 0.6247], ["O", 0.1118, 0.5382, 0.6363], ["P", 0.2039, 0.1136, 0.8276], ["O", 0.564, 0.9437, 0.6568], ["O", 0.0947, 0.4991, 0.2217], ["O", 0.7185, 0.0812, 0.6002], ["Ho", 0.5271, 0.3385, 0.5707], ["O", 0.1992, 0.1209, 0.69], ["O", 0.4785, 0.514, 0.8646], ["O", 0.3393, 0.9537, 0.1709], ["O", 0.9792, 0.4445, 0.0538], ["O", 0.5322, 0.153, 0.6419], ["O", 0.5968, 0.2518, 0.4212], ["P", 0.5766, 0.422, 0.8659], ["P", 0.4884, 0.9071, 0.9278], ["O", 0.1875, 0.881, 0.4517], ["P", 0.4314, 0.585, 0.7609], ["O", 0.8028, 0.7655, 0.7983], ["O", 0.5678, 0.3512, 0.7527], ["O", 0.0807, 0.2461, 0.1518], ["O", 0.3486, 0.2754, 0.6635], ["Ho", 0.5047, 0.0509, 0.1522], ["O", 0.6625, 0.1254, 0.8637], ["O", 0.0164, 0.6536, 0.1033], ["O", 0.782, 0.2522, 0.7548], ["O", 0.7016, 0.371, 0.2808], ["P", 0.0908, 0.561, 0.5111], ["O", 0.5583, 0.9309, 0.28], ["O", 0.9453, 0.2801, 0.372], ["O", 0.0031, 0.0845, 0.0385], ["Ho", 0.1241, 0.36, 0.3352], ["O", 0.4936, 0.6957, 0.7506], ["O", 0.1455, 0.0389, 0.189], ["Ho", 0.9845, 0.9455, 0.9075], ["O", 0.9246, 0.0713, 0.4492], ["O", 0.6826, 0.4878, 0.8735], ["P", 0.3541, 0.831, 0.1192], ["O", 0.297, 0.1234, 0.5066], ["O", 0.4401, 0.5067, 0.6536], ["O", 0.4924, 0.0378, 0.9629], ["O", 0.3771, 0.7477, 0.2125], ["O", 0.9128, 0.8169, 0.0179], ["O", 0.0973, 0.6962, 0.4908], ["Ho", 0.9944, 0.284, 0.9719], ["O", 0.8262, 0.2241, 0.9626], ["O", 0.4018, 0.5362, 0.3133], ["O", 0.6953, 0.6179, 0.6505], ["O", 0.8562, 0.0631, 0.8219], ["O", 0.6059, 0.1898, 0.2104], ["P", 0.6069, 0.2892, 0.2981], ["P", 0.3917, 0.408, 0.3311], ["P", 0.9931, 0.5261, 0.1557], ["P", 0.1998, 0.7785, 0.5298], ["O", 0.8004, 0.8532, 0.6097], ["O", 0.5963, 0.8659, 0.8874], ["Ho", 0.4942, 0.185, 0.8331], ["P", 0.4919, 0.9839, 0.3772], ["O", 0.9935, 0.5059, 0.4542], ["Ho", 0.6399, 0.7922, 0.7188], ["O", 0.2999, 0.7046, 0.5054], ["Ho", 0.2476, 0.0231, 0.3504], ["O", 0.9416, 0.3772, 0.8047], ["O", 0.1619, 0.989, 0.8525], ["O", 0.9243, 0.6769, 0.6576], ["Ho", 0.8308, 0.5534, 0.7713], ["O", 0.4107, 0.8994, 0.4272], ["O", 0.2744, 0.7921, 0.0296], ["P", 0.8887, 0.3144, 0.701], ["O", 0.4944, 0.3537, 0.2706], ["O", 0.5763, 0.0301, 0.4657], ["O", 0.1902, 0.5051, 0.4483], ["O", 0.1245, 0.2023, 0.8724], ["O", 0.9631, 0.8879, 0.7227], ["O", 0.9215, 0.6154, 0.9184], ["P", 0.2584, 0.2034, 0.5998], ["O", 0.7684, 0.6186, 0.4469], ["O", 0.1926, 0.8065, 0.6562], ["O", 0.5766, 0.6833, 0.4937], ["P", 0.9772, 0.7091, 0.9874], ["P", 0.055, 0.1155, 0.1546], ["Ho", 0.2709, 0.4566, 0.6094], ["O", 0.075, 0.7621, 0.9192], ["O", 0.9512, 0.2173, 0.6469], ["O", 0.6362, 0.4711, 0.5024], ["O", 0.9569, 0.1007, 0.2445], ["O", 0.3923, 0.3861, 0.4614], ["O", 0.3196, 0.1376, 0.8625], ["P", 0.7788, 0.1633, 0.8585]]}, "run_times": ["r²SCAN and HSE06 on the channel's crystal in our DFT code (4 atoms): 11 s on 16 vCPUs (Intel Xeon).", "melt, quench and vibrations of the glass with PET-MAD, 6 runs (105 atoms): 837 to 3,979 s each on 4 vCPUs (AMD EPYC, Intel Xeon).", "r²SCAN relaxation of the glass in our DFT code, 6 runs (105 atoms): 219 to 714 s each on 16 vCPUs (Intel Xeon).", "levels of the glass in our DFT code, once with HSE06 and twice with dielectric-dependent PBE0, 6 runs (105 atoms): 305 to 453 s each on 16 vCPUs (Intel Xeon).", "melt and quench of the insulator on the channel with PET-MAD, 10 runs (289 atoms): 990 to 1,743 s each on 16 vCPUs (AMD EPYC, Intel Xeon).", "r²SCAN relaxation of the stack in our DFT code, 10 runs (379 atoms): 553 to 1,644 s each on 16 vCPUs (Intel Xeon)."]}